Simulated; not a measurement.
{"formula": "CsNpCl6", "space_group": "R-3m", "property": "effective masses", "method": {"name": "r²SCAN+rVV10 without spin–orbit coupling or phonons, as the bare bands' conductivity masses, averaged over each edge's carriers at 300 K", "program": "The DFT code and BoltzTraP2 26.3.1"}, "notes": ["A carrier's mass is the harmonic mean over directions.", "The distance to the next band is the least at one k-point, among the states within 0.1 eV of the edge.", "The masses are averaged over magnetic domains.", "The moments are held in their order, which a real crystal may have lost at 300 K. Another order, even of nearly the same energy, can halve or double a heavy mass.", "In reality an actinide's 5f bands are much changed by spin–orbit coupling and by correlation, which are left out, so the figures for any edge that is made of them are only a rough guide.", "The remaining notes are on the crystal's structure and ground state.", "A partly filled 5f shell has several states in r²SCAN, and a calculation can end in one that is up to 0.1 eV per atom above the lowest, with another gap and another ranking of the magnetic orders.", "The ground state's moments on neptunium are the spins alone, without the orbital moments that spin–orbit coupling brings. The real moments on neptunium, and their order, may be quite different, or they may vanish.", "r²SCAN puts the filled 5f levels of neptunium too high and the empty ones too low, so the real gap may be much wider than r²SCAN's, as it was by 1.5 to 2 eV in our tests of three dioxides.", "r²SCAN+rVV10 can choose the wrong magnetic order, or give one to a crystal that really has none."], "caution": "Some of these results are doubtful; see the notes after them.", "structure": {"cell": {"a": 9.819, "c": 9.097}, "sites": [["Cs", "3a", 0, 0, 0], ["Np", "3b", 0, 0, 0.5], ["Cl", "18h", 0.1199, 0.8801, 0.6621]], "relaxed_in": "r²SCAN+rVV10", "starting_structure": "a calculated one from the Alexandria database"}, "values": {"electron_mass_mₑ": 30, "electron_masses_by_direction_mₑ": {"in the ab plane": 25, "along c": 44}, "electron_density_of_states_mass_mₑ": 18, "effective_density_of_conduction_states_at_300_K_per_cm3": 1.9e+21, "distance_to_the_next_conduction_band_of_its_spin_eV": 0.0, "hole_mass_mₑ": 37, "hole_masses_by_direction_mₑ": {"in the ab plane": 40, "along c": 32}, "hole_density_of_states_mass_mₑ": 16, "effective_density_of_valence_states_at_300_K_per_cm3": 1.6e+21, "distance_to_the_next_valence_band_of_its_spin_eV": 0.3}, "ground_state": {"method": "r²SCAN+rVV10", "program": "dft", "energy_above_hull_meV_per_atom": 13, "magnetic_order": "antiferromagnetic"}, "notes_on_the_results": {"notes": ["The gap of these bands, 0.98 eV, is well under HSE06's, 2.49, so their edges may be other states than the real ones, or have other shapes.", "The magnetic cell is twice as large as the crystal's primitive cell. That folds the bands, so the next band can be the same one, brought from another wavevector.", "The remaining notes are on the crystal's structure and ground state.", "In its magnetic order, a distortion strains the crystal by up to 1.8% and shifts atoms by up to 0.02 Å, which is averaged out in the structure that is given."], "on_the_method": {"known_error": "We have no test on magnets or on bands as narrow as its electrons' and holes', whose masses depend strongly on the functional, and whose real carriers often hop as small polarons."}}, "run_times": {"this_property": ["r²SCAN+rVV10 single point with band energies, 6 runs (16 atoms, 80 k-points, spin-polarised): from 88 s (bands at 320 k-points) to 2.5 min (bands at 40 k-points) on 16 vCPUs, summing to 11 min.", "BoltzTraP2, band interpolation and Boltzmann transport (16 atoms, 10 bands, 83 irreducible k-points): 4 s on 4 vCPUs (AMD EPYC).", "Together these used 3.0 vCPU-hours."]}}